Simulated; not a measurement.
{"formula": "SrRuO3", "space_group": "Pnma", "property": "dilute substitutional solute", "of": {"solute": "W"}, "method": {"name": "r²SCAN supercell, relaxed in a fixed cell and corrected for its strain", "program": "dft", "known_error": "In pure non-magnetic metals, plain r²SCAN missed 22 measured heats of solution by 0.13 eV on average and up to 0.5, 32 changes of volume by 0.6 Å³ and up to 3.8, with transition metals' the worst, and 18 bindings with a vacancy by 0.07 eV and up to 0.2, and all three heats at saturation were 0.3 to 0.7 eV too high; no compound was checked; no magnet was checked in this functional."}, "notes": ["One atom of W took the place of one of Ru or Sr or O in a ferromagnetic supercell of 80 atoms that repeats every 11.1 Å, and the atoms were relaxed in the fixed cell. Each of four unlike sites was calculated.", "No site between the atoms was calculated. Each relaxation kept its starting symmetry, so a lower form with less would have been missed. Zero-point motion and the entropy of vibrations are left out.", "An element's sites are numbered in the order in which the structure lists them.", "The remaining notes are on the crystal's structure and ground state.", "Without a U, r²SCAN can turn an insulating oxide or halide with moments into a metal.", "r²SCAN can give a metal moments that are too large, or that the real one lacks, and can choose the wrong order."], "caution": "The crystal's structure or ground state is in some doubt; see the notes after the results.", "values": {"replaces": "Ru", "heat_of_solution_from_its_element_eV": -5.75, "chemical_potential_of_the_replaced_atom_for_that_heat_from_its_element_eV": -1.27, "heat_of_solution_at_saturation_eV": 0.66, "change_of_volume_Å3_per_solute_atom": 2.9}, "structure": {"cell": {"a": 5.544, "b": 7.846, "c": 5.579}, "sites": [["Sr", "4c", 0.0231, 0.25, 0.4966], ["Ru", "4a", 0, 0, 0], ["O", "4c", 0.4957, 0.25, 0.5564], ["O", "8d", 0.2208, 0.5294, 0.721]], "relaxed_in": "r²SCAN", "starting_structure": "a calculated one from the Materials Project"}, "ground_state": {"method": "r²SCAN", "program": "dft", "energy_above_hull_meV_per_atom": 0, "magnetic_order": "ferromagnetic"}, "notes_on_the_results": {"notes": ["Its heat of solution on Ru is −5.75 eV, counted from bcc W (space group Im-3m), so dissolving it gives off heat. That is for the growth of the host that favours the solute most, with a chemical potential, counted from the element at 0 K, of −1.27 eV for Ru, in equilibrium with solid Sr₅Ru₄O₁₅ (structure by analogy). It would be 0.10 eV on Sr, 4.31 eV on O1 and 4.34 eV on O2, in the growth that favours each. So those differences aren't site preferences. In a growth in which the host is poorest in Ru, the W prefers the site of Ru to that of Sr by 5.85 eV. In a growth in which the host is poorest in Sr, the W prefers the site of Ru to that of Sr by 5.85 eV. In a growth in which the host is poorest in O, the W prefers the site of Ru to that of Sr by 5.80 eV. At saturation the heat on Ru is 0.66 eV, with chemical potentials, counted from the elements at 0 K, of −5.14 eV for W and 0.00 eV for Ru, in equilibrium with elemental Ru, solid SrWO₄ from the Materials Project and solid Sr₇W₄O₁₉ from the Materials Project. The higher that is, the less dissolves.", "Relaxing moves the nearest atoms: 6 O by 0.07 Å inwards on average. By the cell's stress and the host's bulk modulus, each atom of W would swell the crystal by 2.9 Å³, or 24% of a mean atom's volume. The W has next to no moment. It changes the crystal's net moment by −4.00 μB.", "With the W on O1, a check fails. Of the 35 atoms over 5.0 Å away, it moves 1 by more than the 0.5 Å that is allowed. The largest such move is O's 0.55 Å, so the supercell may be too small for it, or the crystal unstable. That bears on no value, but does on any figure above for that site or pair.", "The remaining notes are on the crystal's structure and ground state.", "The ground state leaves out spin–orbit coupling, which is strong on Ru, and can change or remove the moments, and with them the order and any gap."]}, "run_times": {"this_property": ["Choice of a supercell: 3 s on 16 vCPUs (AMD EPYC).", "r²SCAN single point (20 atoms, 576 k-points, spin-polarised): 87 s on 4 vCPUs (Intel Xeon 6975P-C).", "r²SCAN single point, 13 runs (spin-polarised): from 32 s (20 atoms, 576 k-points) to 11 min (80 atoms, 144 k-points) on 16 vCPUs (AMD EPYC), summing to 37 min.", "r²SCAN single point (80 atoms, 144 k-points, spin-polarised): 6.9 min on 32 vCPUs (AMD EPYC).", "r²SCAN relaxation in a fixed cell, 9 runs (80 atoms, 16 k-points, spin-polarised): from 87 s (4 steps) to 5.9 min (22 steps) on 16 vCPUs (AMD EPYC), summing to 26 min.", "Together these used 21 vCPU-hours.", "Its runs, timed or not, include those on the perfect crystal, but not any shared ones behind its elements' energies and its competing phases."]}}